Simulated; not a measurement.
{"material": "Co₂Si on AlP(001)", "family": "semiconductors under one contact", "design": {"semiconductor": "AlP", "face": "(001)", "contact": "Co2Si"}, "name": "Co₂Si on AlP(001)", "semiconductor": "AlP", "semiconductor_face": "(001)", "contact": "Co2Si", "contact_structure": "Co₂Si type", "contact_space_group": "Pnma", "spin": "collinear, started from parallel moments", "terminating_element": null, "segregated_element": null, "method": "Periodic cells of alternating semiconductor and contact, each with two interfaces and its own orientation of the contact, which takes the strain. The learned potential PET-MAD chose each cell's endings and arrangement. Our DFT code then relaxed all but the semiconductor's middle in r²SCAN (PAW, 480 eV). A barrier joins r²SCAN's Fermi level to the bulk's HSE06 band edges through the electrostatic potential in that middle, with spin–orbit coupling in the valence edge. It and the interface energy are means of the cell's two interfaces. The interface energy is against the bulk semiconductor and the strained contact, whose strain energy is r²SCAN's, at the chemical potentials given, which are in the middle of any range that is left free, and against the pure element for any added atoms. What any stress in that crystal adds to their difference is taken out. The comparison with measurements doesn't test that strain energy. The interface energy with no reservoir has each cell at the potentials that favour it least, of those that the two crystals allow. A relaxation has settled once its forces are under 0.12 eV/Å and the next step promises under 0.03 eV, or once they are under 0.35 eV/Å and two steps have gained under 0.03 eV.", "check_against_measurements": {"summary": "The calculated electron barriers were compared with 84 published values, for cleanly laid metals and a few silicides on 16 semiconductors, and their difference between two semiconductors under one contact was 0.42 eV off (root mean square), or 0.38 eV without two partly finished cases. Diamond, SiC, GaN and ZnO were then set aside, as their barriers had been 0.6 to 1.2 eV off in separate checks of changing the contact, and on the other eleven it was 0.30 eV off, against 0.58 eV for predicting none, with barriers that were 0.16 eV too low on average, and nearly 0.4 eV on ZnS, ZnTe and CdTe. The difference between two contacts on one III–V crystal was worse than predicting none, and so was that between two nitrides or other such compounds on Si or Ge. On Ge, counting a later comparison, six of the seven contacts that were calculated under 0.35 eV measure 0.49 to 0.60. The ordered alloys, InAs, GaSb, AlSb, AlP, BP, BAs, BeTe, CdSe, the polar faces of CdS, compound contacts on any of these but Si and Ge, hole barriers, interface energies and the effect of changing the face are unchecked.", "properties": {"electron barrier": {"bar": "missed, with an error in a change of 0.42 eV, against a bar of 0.40 and 1.50 for predicting no change, once two partly finished cases are counted", "least_change_taken_as_resolved": "0.45 eV"}}, "failed": {"a barrier's change between two contacts on one III–V crystal": "an error in a change of 0.22 eV, against a bar of 0.40 and 0.17 for predicting no change", "a barrier's change between two nitrides or other such compounds on Si or Ge": "an error in a change of 0.36 eV, against a bar of 0.40 and 0.26 for predicting no change"}}, "notes": ["with one cell, the barrier is that of the arrangement found, and another search could give a different one", "every interface is clean and at 0 K; the search lets the outer 3 to 4 Å of each crystal mix, which for a reactive metal can take up most or all of the contact, as that may be only 11 Å thick", "the search is short and can miss the lowest arrangement, and the barriers have no image lowering or band bending", "the k-mesh is shifted to leave out the zone's centre, so states at a band's very edge aren't sampled; a negative barrier means that the Fermi level lies in the band, and its size is rough", "VASP supplied the band edges' small steps from the k-mesh to the true extrema, and the spin–orbit shift"], "electron_barrier_eV": 0.77, "hole_barrier_eV": 1.48, "hse06_band_gap_eV": 2.26, "interface_energy_J_per_m2": 1.55, "interface_energy_with_no_reservoir_J_per_m2": 1.78, "values_are": "means over the cells", "cells_without_a_result": 0, "barrier_standard_error_eV": null, "barrier_standard_error_is": null, "chemical_potentials_against_the_elements_eV": {"Al": -0.75, "P": -0.75, "Co": -0.25, "Si": -0.5}, "cells": [{"contact_face": "(001)", "contact_strains_percent": [2.3, -5.1], "area_angstrom2": 104.8, "formula": "Al65Co84P61Si42", "electron_barrier_eV": 0.77, "hole_barrier_eV": 1.48, "interface_energy_J_per_m2": 1.55, "rough_electron_barriers_at_the_semiconductors_upper_and_lower_faces_from_the_field_in_its_middle_eV": null, "k_mesh": [4, 2, 1], "largest_force_eV_per_angstrom": 0.112, "relaxation_settled": true, "thickest_mixed_layer_angstrom": 0.0, "contact_atoms": 126, "contact_atoms_over_3.6_angstrom_from_the_semiconductors": 72, "structure_from_the_learned_potential": {"lattice_angstrom": [[3.869, 7.738, 0.0], [-11.608, 3.869, 0.0], [-4.354, -2.406, 36.512]], "species": ["Co", "Co", "Co", "Co", "Co", "Co", "Si", "Si", "Si", "Si", "Si", "Si", "Co", "Co", "Co", "Co", "Co", "Co", "Co", "Co", "Co", "Co", "Co", "Co", "Si", "Si", "Si", "Si", "Si", "Si", "Co", "Co", "Co", "Co", "Co", "Co", "Al", "Al", "Al", "Al", "Al", "Al", "P", "Al", "Al", "Al", "P", "P", "P", "P", "P", "P", "Al", "Al", "Al", "Al", "Al", "Al", "Al", "P", "P", "P", "P", "P", "P", "P", "Al", "Al", "Al", "Al", "Al", "Al", "Al", "P", "P", "P", "P", "P", "P", "P", "Al", "Al", "Al", "Al", "Al", "Al", "Al", "P", "P", "P", "P", "P", "P", "P", "Al", "Al", "Al", "Al", "Al", "Al", "Al", "P", "P", "P", "P", "P", "P", "P", "Al", "Al", "Al", "Al", "Al", "Al", "Al", "P", "P", "P", "P", "P", "P", "P", "Al", "Al", "Al", "Al", "Al", "Al", "Al", "P", "P", "P", "P", "P", "P", "P", "Al", "Al", "Al", "Al", "Al", "Al", "Al", "P", "P", "P", "P", "P", "P", "P", "Al", "Al", "Al", "Al", "Al", "Al", "Al", "P", "P", "P", "P", "P", "Co", "Co", "Co", "Co", "Co", "Co", "Co", "Si", "Si", "Si", "Si", "Si", "Si", "Co", "Co", "Co", "Co", "Co", "Co", "Co", "Co", "Co", "Co", "Co", "Si", "Si", "Si", "Si", "Si", "Si", "Co", "Co", "Co", "Co", "Co", "Co", "Co", "Co", "Co", "Co", "Co", "Co", "Si", "Si", "Si", "Si", "Si", "Si", "Co", "Co", "Co", "Co", "Co", "Co", "Co", "Co", "Co", "Co", "Co", "Co", "Si", "Si", "Si", "Si", "Si", "Si", "Co", "Co", "Co", "Co", "Co", "Co", "Co", "Co", "Co", "Co", "Co", "Co", "Si", "Si", "Si", "Si", "Si", "Si", "Co", "Co", "Co", "Co", "Co", "Co"], "cartesian_positions_angstrom": [[-3.111, 4.234, -15.701], [-0.529, 0.378, -15.711], [-6.352, 2.298, -15.701], [0.126, 6.172, -15.71], [-8.926, 6.17, -15.693], [-5.712, 8.105, -15.682], [2.324, 6.226, -14.923], [-0.911, 4.338, -14.87], [-6.739, 6.254, -14.874], [-3.538, 8.19, -14.866], [-4.164, 2.409, -14.856], [-9.98, 4.333, -14.859], [0.968, 8.302, -14.681], [-2.281, 6.329, -14.63], [-4.856, 10.206, -14.606], [-5.506, 4.393, -14.598], [0.326, 2.494, -14.592], [-8.056, 8.244, -14.558], [-8.004, 4.732, -13.722], [-1.552, 8.617, -13.718], [-2.171, 2.846, -13.666], [-7.347, 10.55, -13.674], [-4.78, 6.673, -13.657], [1.077, 4.722, -13.604], [-0.305, 6.77, -13.58], [-3.524, 4.778, -13.538], [-0.925, 0.931, -13.53], [-6.706, 2.816, -13.478], [-6.079, 8.657, -13.453], [-9.274, 6.664, -13.439], [1.82, 6.886, -12.719], [-1.289, 5.057, -12.58], [-3.956, 8.866, -12.576], [-4.594, 3.026, -12.57], [-7.166, 6.856, -12.527], [-10.466, 5.001, -12.543], [0.582, 8.788, -12.305], [-0.161, 3.13, -12.208], [-2.671, 6.939, -12.238], [-9.041, 3.189, -12.186], [-8.428, 8.826, -12.154], [-6.013, 4.844, -12.148], [0.58, 5.597, -11.427], [3.627, 7.444, -11.316], [-5.211, 7.436, -11.274], [-2.913, 4.062, -11.241], [-7.428, 5.934, -10.449], [-4.082, 9.594, -10.418], [-4.004, 2.125, -10.368], [0.222, 1.827, -10.314], [-3.81, 5.892, -10.038], [-7.763, 9.487, -9.963], [-1.917, 1.909, -9.091], [-5.974, 2.01, -9.035], [-9.435, 5.78, -9.018], [1.764, 5.691, -9.055], [-5.778, 9.601, -8.797], [-5.808, 5.823, -8.771], [-2.254, 5.884, -8.428], [1.855, 7.71, -7.671], [-9.624, 3.886, -7.568], [-1.887, 3.789, -7.538], [-9.701, 7.689, -7.582], [-5.842, 3.834, -7.526], [-1.902, 7.916, -7.476], [-5.784, 7.722, -7.393], [-0.018, -0.002, -6.227], [0.037, 3.845, -6.14], [-7.754, 3.868, -6.131], [-7.778, 7.749, -6.146], [0.048, 7.761, -6.144], [-3.885, 3.842, -6.159], [-3.861, 7.756, -6.089], [0.0, 1.935, -4.788], [0.0, 5.804, -4.788], [-7.738, 5.804, -4.788], [-7.738, 9.673, -4.788], [-3.869, 1.935, -4.788], [-3.869, 5.804, -4.788], [-3.869, 9.673, -4.788], [-5.804, 9.673, -3.42], [-9.673, 5.804, -3.42], [-1.935, 9.673, -3.42], [-5.804, 5.804, -3.42], [1.935, 5.804, -3.42], [-1.935, 1.935, -3.42], [-1.935, 5.804, -3.42], [-9.673, 3.869, -2.052], [1.935, 3.869, -2.052], [-5.804, 3.869, -2.052], [-5.804, 7.738, -2.052], [1.935, 7.738, -2.052], [-1.935, 3.869, -2.052], [-1.935, 7.738, -2.052], [-3.869, 7.738, -0.684], [-7.738, 3.869, -0.684], [0.0, 7.738, -0.684], [-3.869, 3.869, -0.684], [-7.738, 7.738, -0.684], [0.0, 0.0, -0.684], [0.0, 3.869, -0.684], [-3.869, 9.673, 0.684], [-7.738, 5.804, 0.684], [-3.869, 1.935, 0.684], [-3.869, 5.804, 0.684], [-7.738, 9.673, 0.684], [0.0, 1.935, 0.684], [0.0, 5.804, 0.684], [-1.935, 5.804, 2.052], [-5.804, 1.935, 2.052], [1.935, 5.804, 2.052], [-1.935, 1.935, 2.052], [-5.804, 5.804, 2.052], [-5.804, 9.673, 2.052], [-9.673, 5.804, 2.052], [-1.935, 7.738, 3.42], [-5.804, 3.869, 3.42], [1.935, 7.738, 3.42], [-1.935, 3.869, 3.42], [-5.804, 7.738, 3.42], [-9.673, 3.869, 3.42], [1.935, 3.869, 3.42], [0.0, 3.869, 4.788], [0.0, 7.738, 4.788], [-7.738, 7.738, 4.788], [0.0, 0.0, 4.788], [-3.869, 3.869, 4.788], [-3.869, 7.738, 4.788], [-7.738, 3.869, 4.788], [-0.044, 5.787, 6.19], [-3.848, 1.963, 6.212], [-7.766, 9.656, 6.096], [-0.065, 1.967, 6.156], [-3.84, 5.788, 6.203], [-3.785, 9.654, 6.146], [-7.741, 5.812, 6.133], [-5.792, 9.633, 7.343], [-9.709, 5.882, 7.442], [-5.816, 5.78, 7.507], [1.934, 5.739, 7.49], [-1.889, 9.611, 7.616], [-1.94, 2.114, 7.655], [-1.939, 5.746, 7.684], [-9.65, 3.846, 8.609], [2.006, 7.768, 8.708], [-5.871, 7.791, 8.774], [-5.853, 3.861, 8.923], [1.837, 3.844, 8.921], [-1.834, 7.66, 9.046], [-1.917, 3.946, 9.299], [-11.515, 3.987, 9.977], [-3.953, 7.729, 10.132], [-7.881, 3.97, 10.14], [-7.799, 7.743, 10.245], [0.32, 7.375, 10.274], [0.101, 4.234, 10.676], [-4.524, 4.094, 10.878], [-3.5, 1.897, 11.329], [-8.482, 9.868, 11.368], [-5.7, 6.212, 11.454], [-9.831, 5.24, 11.48], [-3.57, 9.578, 11.635], [-2.282, 3.723, 11.74], [-7.813, 5.984, 12.021], [1.097, 5.851, 12.139], [-11.267, 3.829, 12.287], [-8.67, 3.607, 12.304], [-5.385, 2.064, 12.383], [-4.552, 7.753, 12.428], [-0.87, 1.851, 12.604], [-3.176, 5.715, 12.666], [-9.177, 7.673, 12.692], [-5.992, 9.551, 12.798], [-0.124, 7.619, 12.765], [-6.554, 3.92, 12.84], [0.193, 3.729, 13.202], [-3.008, 1.852, 13.422], [-2.298, 7.709, 13.458], [-8.192, 9.554, 13.491], [-5.512, 5.745, 13.535], [-9.979, 5.611, 13.643], [-1.06, 5.702, 13.729], [-4.25, 3.823, 13.808], [-6.845, 7.652, 13.825], [2.142, 7.656, 13.816], [-3.666, 9.66, 13.877], [-2.057, 3.833, 14.488], [1.14, 5.757, 14.561], [-7.861, 5.765, 14.587], [-11.126, 3.849, 14.65], [-5.299, 1.961, 14.694], [-4.669, 7.765, 14.744], [-0.772, 1.996, 14.891], [-3.368, 5.882, 14.936], [-9.2, 7.749, 14.941], [-0.166, 7.818, 14.98], [-6.039, 9.712, 15.025], [-6.555, 3.972, 15.046], [-2.706, 8.191, 15.846], [3.058, 6.214, 15.857], [-5.946, 6.248, 15.901], [-3.328, 2.386, 15.832], [-0.127, 4.28, 15.739], [-9.15, 4.291, 15.773], [-1.428, 6.302, 16.072], [-7.278, 8.222, 16.116], [-4.624, 4.393, 16.117], [1.797, 8.255, 16.088], [1.13, 2.421, 16.106], [-4.037, 10.2, 16.149], [-5.067, 8.333, 16.957], [0.737, 6.375, 16.879], [-8.305, 6.367, 16.912], [-5.694, 2.526, 16.94], [-2.448, 4.455, 16.872], [0.091, 0.574, 16.897], [-3.762, 6.393, 17.344], [2.025, 4.443, 17.338], [-7.005, 4.458, 17.377], [-0.534, 8.327, 17.358], [-1.186, 2.513, 17.323], [-6.36, 10.263, 17.374], [-2.723, 8.255, 18.161], [3.064, 6.303, 18.165], [-5.949, 6.31, 18.192], [-3.362, 2.442, 18.155], [-0.153, 4.381, 18.095], [-9.194, 4.386, 18.122], [-1.403, 6.241, 18.404], [-7.228, 8.159, 18.423], [-4.632, 4.298, 18.418], [1.812, 8.164, 18.415], [1.151, 2.359, 18.424], [-4.002, 10.102, 18.44], [-4.663, 7.802, 19.338], [1.12, 5.856, 19.312], [-7.912, 5.862, 19.329], [-5.301, 2.004, 19.33], [-2.083, 3.94, 19.291], [-11.129, 3.934, 19.321], [-3.345, 5.798, 19.556], [-9.174, 7.718, 19.59], [-6.58, 3.856, 19.585], [-0.12, 7.723, 19.601], [-0.784, 1.917, 19.604], [-5.945, 9.652, 19.601], [-2.298, 7.653, 20.401], [-8.126, 9.569, 20.402], [-5.534, 5.702, 20.405], [-2.943, 1.842, 20.423], [0.254, 3.768, 20.403], [-8.774, 3.772, 20.408]]}, "structure_relaxed_in_r2scan": {"lattice_angstrom": [[3.869, 7.738, 0.0], [-11.608, 3.869, 0.0], [-4.331, -2.429, 36.575]], "species": ["Co", "Co", "Co", "Co", "Co", "Co", "Si", "Si", "Si", "Si", "Si", "Si", "Co", "Co", "Co", "Co", "Co", "Co", "Co", "Co", "Co", "Co", "Co", "Co", "Si", "Si", "Si", "Si", "Si", "Si", "Co", "Co", "Co", "Co", "Co", "Co", "Al", "Al", "Al", "Al", "Al", "Al", "P", "Al", "Al", "Al", "P", "P", "P", "P", "P", "P", "Al", "Al", "Al", "Al", "Al", "Al", "Al", "P", "P", "P", "P", "P", "P", "P", "Al", "Al", "Al", "Al", "Al", "Al", "Al", "P", "P", "P", "P", "P", "P", "P", "Al", "Al", "Al", "Al", "Al", "Al", "Al", "P", "P", "P", "P", "P", "P", "P", "Al", "Al", "Al", "Al", "Al", "Al", "Al", "P", "P", "P", "P", "P", "P", "P", "Al", "Al", "Al", "Al", "Al", "Al", "Al", "P", "P", "P", "P", "P", "P", "P", "Al", "Al", "Al", "Al", "Al", "Al", "Al", "P", "P", "P", "P", "P", "P", "P", "Al", "Al", "Al", "Al", "Al", "Al", "Al", "P", "P", "P", "P", "P", "P", "P", "Al", "Al", "Al", "Al", "Al", "Al", "Al", "P", "P", "P", "P", "P", "Co", "Co", "Co", "Co", "Co", "Co", "Co", "Si", "Si", "Si", "Si", "Si", "Si", "Co", "Co", "Co", "Co", "Co", "Co", "Co", "Co", "Co", "Co", "Co", "Si", "Si", "Si", "Si", "Si", "Si", "Co", "Co", "Co", "Co", "Co", "Co", "Co", "Co", "Co", "Co", "Co", "Co", "Si", "Si", "Si", "Si", "Si", "Si", "Co", "Co", "Co", "Co", "Co", "Co", "Co", "Co", "Co", "Co", "Co", "Co", "Si", "Si", "Si", "Si", "Si", "Si", "Co", "Co", "Co", "Co", "Co", "Co", "Co", "Co", "Co", "Co", "Co", "Co", "Si", "Si", "Si", "Si", "Si", "Si", "Co", "Co", "Co", "Co", "Co", "Co"], "cartesian_positions_angstrom": [[-3.12, 4.243, -15.75], [-0.542, 0.387, -15.758], [-6.361, 2.305, -15.744], [0.113, 6.188, -15.767], [-8.941, 6.178, -15.72], [-5.724, 8.112, -15.719], [2.318, 6.221, -14.924], [-0.912, 4.341, -14.875], [-6.74, 6.251, -14.868], [-3.538, 8.191, -14.868], [-4.161, 2.415, -14.862], [-9.995, 4.332, -14.862], [0.963, 8.303, -14.682], [-2.282, 6.322, -14.642], [-4.868, 10.21, -14.606], [-5.509, 4.383, -14.604], [0.319, 2.489, -14.588], [-8.065, 8.236, -14.542], [-8.015, 4.725, -13.736], [-1.554, 8.616, -13.739], [-2.177, 2.846, -13.666], [-7.364, 10.544, -13.671], [-4.776, 6.661, -13.665], [1.071, 4.702, -13.556], [-0.305, 6.763, -13.592], [-3.526, 4.773, -13.555], [-0.939, 0.925, -13.535], [-6.707, 2.803, -13.48], [-6.08, 8.655, -13.453], [-9.278, 6.651, -13.415], [1.818, 6.865, -12.722], [-1.301, 5.054, -12.581], [-3.98, 8.868, -12.589], [-4.597, 3.022, -12.59], [-7.146, 6.854, -12.538], [-10.474, 4.99, -12.558], [0.568, 8.778, -12.308], [-0.182, 3.108, -12.206], [-2.65, 6.966, -12.263], [-9.041, 3.187, -12.177], [-8.413, 8.81, -12.145], [-6.017, 4.836, -12.164], [0.546, 5.623, -11.425], [3.624, 7.442, -11.315], [-5.2, 7.43, -11.264], [-2.937, 4.059, -11.25], [-7.384, 5.953, -10.435], [-4.093, 9.568, -10.418], [-3.972, 2.114, -10.35], [0.222, 1.824, -10.309], [-3.786, 5.898, -10.028], [-7.775, 9.478, -9.961], [-1.895, 1.892, -9.09], [-5.97, 2.003, -9.053], [-9.416, 5.797, -9.024], [1.753, 5.697, -9.048], [-5.779, 9.612, -8.801], [-5.789, 5.828, -8.75], [-2.216, 5.882, -8.43], [1.862, 7.706, -7.662], [-9.626, 3.894, -7.568], [-1.878, 3.78, -7.544], [-9.698, 7.694, -7.577], [-5.84, 3.827, -7.524], [-1.896, 7.914, -7.472], [-5.786, 7.735, -7.384], [-0.015, -0.002, -6.233], [0.04, 3.845, -6.144], [-7.755, 3.868, -6.14], [-7.781, 7.75, -6.148], [0.051, 7.76, -6.146], [-3.88, 3.844, -6.17], [-3.856, 7.753, -6.097], [0.0, 1.935, -4.788], [0.0, 5.804, -4.788], [-7.738, 5.804, -4.788], [-7.738, 9.673, -4.788], [-3.869, 1.935, -4.788], [-3.869, 5.804, -4.788], [-3.869, 9.673, -4.788], [-5.804, 9.673, -3.42], [-9.673, 5.804, -3.42], [-1.935, 9.673, -3.42], [-5.804, 5.804, -3.42], [1.935, 5.804, -3.42], [-1.935, 1.935, -3.42], [-1.935, 5.804, -3.42], [-9.673, 3.869, -2.052], [1.935, 3.869, -2.052], [-5.804, 3.869, -2.052], [-5.804, 7.738, -2.052], [1.935, 7.738, -2.052], [-1.935, 3.869, -2.052], [-1.935, 7.738, -2.052], [-3.869, 7.738, -0.684], [-7.738, 3.869, -0.684], [0.0, 7.738, -0.684], [-3.869, 3.869, -0.684], [-7.738, 7.738, -0.684], [0.0, 0.0, -0.684], [0.0, 3.869, -0.684], [-3.869, 9.673, 0.684], [-7.738, 5.804, 0.684], [-3.869, 1.935, 0.684], [-3.869, 5.804, 0.684], [-7.738, 9.673, 0.684], [0.0, 1.935, 0.684], [0.0, 5.804, 0.684], [-1.935, 5.804, 2.052], [-5.804, 1.935, 2.052], [1.935, 5.804, 2.052], [-1.935, 1.935, 2.052], [-5.804, 5.804, 2.052], [-5.804, 9.673, 2.052], [-9.673, 5.804, 2.052], [-1.935, 7.738, 3.42], [-5.804, 3.869, 3.42], [1.935, 7.738, 3.42], [-1.935, 3.869, 3.42], [-5.804, 7.738, 3.42], [-9.673, 3.869, 3.42], [1.935, 3.869, 3.42], [0.0, 3.869, 4.788], [0.0, 7.738, 4.788], [-7.738, 7.738, 4.788], [0.0, 0.0, 4.788], [-3.869, 3.869, 4.788], [-3.869, 7.738, 4.788], [-7.738, 3.869, 4.788], [-0.044, 5.79, 6.184], [-3.849, 1.96, 6.2], [-7.764, 9.662, 6.085], [-0.066, 1.967, 6.148], [-3.836, 5.792, 6.19], [-3.78, 9.654, 6.135], [-7.737, 5.812, 6.123], [-5.788, 9.64, 7.331], [-9.705, 5.887, 7.43], [-5.812, 5.784, 7.499], [1.942, 5.748, 7.481], [-1.89, 9.609, 7.611], [-1.942, 2.108, 7.648], [-1.941, 5.747, 7.679], [-9.642, 3.853, 8.592], [2.016, 7.771, 8.708], [-5.867, 7.795, 8.756], [-5.846, 3.863, 8.903], [1.858, 3.853, 8.905], [-1.831, 7.663, 9.03], [-1.911, 3.94, 9.274], [-11.492, 3.996, 9.969], [-3.946, 7.726, 10.11], [-7.871, 3.941, 10.114], [-7.785, 7.746, 10.236], [0.305, 7.364, 10.25], [0.091, 4.276, 10.598], [-4.546, 4.078, 10.888], [-3.512, 1.888, 11.303], [-8.486, 9.892, 11.344], [-5.716, 6.215, 11.405], [-9.868, 5.295, 11.434], [-3.584, 9.58, 11.591], [-2.276, 3.717, 11.736], [-7.818, 5.99, 11.998], [1.099, 5.843, 12.097], [-11.247, 3.833, 12.297], [-8.679, 3.645, 12.253], [-5.401, 2.062, 12.351], [-4.574, 7.755, 12.395], [-0.853, 1.85, 12.626], [-3.196, 5.698, 12.658], [-9.148, 7.678, 12.691], [-5.941, 9.581, 12.813], [-0.103, 7.628, 12.761], [-6.574, 3.91, 12.853], [0.208, 3.755, 13.281], [-3.012, 1.867, 13.434], [-2.308, 7.721, 13.456], [-8.186, 9.573, 13.502], [-5.54, 5.766, 13.533], [-9.984, 5.624, 13.62], [-1.071, 5.706, 13.688], [-4.25, 3.836, 13.745], [-6.848, 7.669, 13.802], [2.148, 7.659, 13.798], [-3.691, 9.695, 13.843], [-2.058, 3.842, 14.504], [1.137, 5.75, 14.538], [-7.861, 5.752, 14.559], [-11.105, 3.868, 14.66], [-5.29, 1.958, 14.668], [-4.652, 7.777, 14.724], [-0.794, 1.985, 14.918], [-3.374, 5.881, 14.945], [-9.223, 7.725, 14.952], [-0.174, 7.79, 14.993], [-6.033, 9.717, 15.039], [-6.559, 3.954, 15.061], [-2.698, 8.199, 15.822], [3.054, 6.214, 15.824], [-5.938, 6.258, 15.864], [-3.326, 2.394, 15.805], [-0.128, 4.29, 15.728], [-9.142, 4.313, 15.779], [-1.448, 6.302, 16.093], [-7.286, 8.222, 16.129], [-4.632, 4.394, 16.128], [1.779, 8.246, 16.114], [1.11, 2.422, 16.131], [-4.05, 10.204, 16.148], [-5.065, 8.323, 16.993], [0.738, 6.361, 16.928], [-8.292, 6.362, 16.952], [-5.693, 2.518, 16.975], [-2.449, 4.445, 16.925], [0.092, 0.56, 16.945], [-3.762, 6.394, 17.333], [2.024, 4.433, 17.33], [-7.0, 4.456, 17.381], [-0.537, 8.323, 17.349], [-1.187, 2.505, 17.322], [-6.37, 10.245, 17.374], [-2.728, 8.243, 18.183], [3.056, 6.297, 18.176], [-5.958, 6.3, 18.198], [-3.364, 2.427, 18.178], [-0.155, 4.367, 18.127], [-9.202, 4.369, 18.137], [-1.389, 6.236, 18.446], [-7.225, 8.15, 18.458], [-4.618, 4.292, 18.452], [1.823, 8.162, 18.464], [1.158, 2.353, 18.471], [-3.998, 10.094, 18.47], [-4.667, 7.776, 19.368], [1.125, 5.835, 19.34], [-7.919, 5.841, 19.357], [-5.303, 1.982, 19.356], [-2.082, 3.917, 19.325], [-11.128, 3.91, 19.36], [-3.332, 5.79, 19.588], [-9.163, 7.705, 19.631], [-6.573, 3.843, 19.611], [-0.105, 7.716, 19.639], [-0.772, 1.904, 19.652], [-5.934, 9.639, 19.636], [-2.285, 7.64, 20.462], [-8.122, 9.554, 20.461], [-5.53, 5.685, 20.455], [-2.938, 1.83, 20.513], [0.262, 3.752, 20.474], [-8.766, 3.758, 20.466]]}}], "notes_on_the_results": {"why_null": "Values of barrier_standard_error_eV, barrier_standard_error_is and rough_electron_barriers_at_the_semiconductors_upper_and_lower_faces_from_the_field_in_its_middle_eV that aren't known to be sound are left out.", "notes": ["the search could add or remove atoms at the chemical potentials given, as if from a reservoir, and the interface energy includes what that gained; had the two crystals been their only source, with pure elements left over, the same cells would give 1.78 J/m², or less if those elements reacted in turn", "the learned potential has no spin; in r²SCAN the moments were started parallel, and some may have turned over; no other start was tried, though another order may lie lower, and the real crystal may be antiferromagnetic or nonmagnetic"]}, "run_times": ["structure search with the learned potential PET-MAD, 4 runs (237 to 337 atoms): 2,135 to 2,474 s each on 16 vCPUs (AMD EPYC).", "r²SCAN relaxation in our DFT code (252 atoms): 1,420 s on 16 vCPUs (Intel Xeon).", "r²SCAN single point in our DFT code (252 atoms): 3,387 s on 60 vCPUs (Intel Xeon).", "r²SCAN relaxation of the bulk contact, strained and unstrained, in our DFT code (12 atoms): 290 s on 4 vCPUs (AMD EPYC)."]}